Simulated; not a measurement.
{"formula": "Rb3HClF", "space_group": "P2_1/m", "property": "refractive index and optical absorption", "method": {"name": "r²SCAN+rVV10 by independent particles, moved to HSE06's gap, without excitons, local fields, phonons or spin–orbit coupling", "program": "dft", "known_error": "In our tests on 54 crystals with direct gaps over 1.2 eV, it missed the refractive index measured below the gap by 3% on average, while Abbe numbers were about a quarter too high, and absorption near the edge was often only half the measured."}, "notes": ["The onsets rest on HSE06's gap, which is too narrow in such halides, and leave out excitons, which lower a real edge and so take back part of that error. In our tests on five, that gap lay from 1.5 eV under the measured edge of absorption to 0.3 above it.", "Coordinates of k are in the reciprocal axes of the conventional cell.", "The remaining notes are on the crystal's structure and ground state.", "The gap in r²SCAN+rVV10 is typically 20 to 30% too narrow, by our tests."], "structure": {"cell": {"a": 7.403, "b": 4.272, "c": 10.901, "beta": 102.38}, "sites": [["Rb", "2e", 0.0377, 0.25, 0.1613], ["Rb", "2e", 0.2209, 0.25, 0.5164], ["Rb", "2e", 0.5637, 0.25, 0.1655], ["H", "2e", 0.2368, 0.25, 0.9489], ["Cl", "2e", 0.653, 0.25, 0.6884], ["F", "2e", 0.8709, 0.25, 0.3572]], "relaxed_in": "r²SCAN+rVV10", "starting_structure": "a calculated one from the Alexandria database"}, "values": {"refractive_index_at_long_wavelengths": 1.54, "electronic_permittivity": 2.37, "refractive_index_at_589_nm": 1.56, "birefringence_at_long_wavelengths": 0.006, "birefringence_at_589_nm": 0.006, "abbe_number": 34, "onset_of_direct_absorption_at_1_per_μm_eV": 5.06, "onset_above_band_gap_eV": 0.53, "onset_of_direct_absorption_at_10_per_μm_eV": 5.21, "direct_absorption_at_589_nm_per_μm": 0, "efficiency_of_an_ideal_solar_cell_0.5_μm_thick_by_direct_absorption_percent": 0.0}, "ground_state": {"method": "r²SCAN+rVV10", "program": "dft", "energy_above_hull_meV_per_atom": 28, "magnetic_order": "none"}, "notes_on_the_results": {"notes": ["Every transition is moved up by 0.74 eV, which makes the least direct gap 4.65 eV, as in HSE06. The band gap in HSE06 is 4.53 eV, and without phonons nothing is absorbed between the two.", "The transition across r²SCAN+rVV10's least direct gap, at the zone-boundary point k = (0, 0, 0.5), is forbidden or nearly so: its Kane energy 2|p|²/m is under 0.01 eV. The first transition at that point whose mean Kane energy is 1 eV or more lies 0.42 eV higher.", "Direct absorption that is under 1 per μm, but can still matter in a thick piece, begins at the least direct gap of 4.65 eV.", "Some polarisation reaches 1 per μm at 4.92 eV, and at 5.16 eV all of them do, a spread of 0.25 eV. The first polarisation lies along a and the last along b, 90° apart.", "Up to 12 eV, the mean ε₂, smoothed by 0.1 eV, has peaks of 1.6 at 5.4 eV, 1.4 at 7.9 eV and 2.1 at 9.0 eV."]}, "run_times": {"this_property": ["HSE06 single point with band energies (12 atoms, 18 k-points, bands at 7 k-points): 22 s on 16 vCPUs (Intel Xeon).", "r²SCAN+rVV10 single point with independent-particle optics (12 atoms, 48 k-points, 24-point k-mesh for the optics, 103 bands, k·p interpolation between the k-points): 57 s on 4 vCPUs (Intel Xeon).", "r²SCAN+rVV10 single point with independent-particle optics (12 atoms, 48 k-points, 1 k-point for the optics, 30 empty bands): 31 s on 4 vCPUs (Intel Xeon).", "Together these used 12 vCPU-minutes."]}}